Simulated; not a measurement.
{"formula": "CsLiPr2S4", "space_group": "Cmcm", "property": "effective masses", "method": {"name": "r²SCAN+rVV10 without spin–orbit coupling or phonons, as the bare bands' conductivity masses, averaged over each edge's carriers at 300 K", "program": "Our DFT code and BoltzTraP2 26.3.1", "known_error": "We have no test with 4f electrons in the core, and in our tests against HSE06 with spin–orbit coupling, r²SCAN's mean masses were 8% off for the electrons of 12 semiconductors and 13% off for the holes of nine, which were mostly too light."}, "notes": ["A carrier's mass is the harmonic mean over directions.", "The distance to the next band is the least at one k-point, among the states within 0.1 eV of the edge.", "Real 4f levels, which are left out, can lie within the gap, and then take the place of a band edge.", "Coordinates of k are in the reciprocal axes of the conventional cell.", "The remaining notes are on the crystal's structure and ground state.", "Pr is calculated as trivalent, with its 4f electrons held in the core, so their moment and levels are left out. Its PAW file is pslibrary's, regenerated with an added f projector that was set by agreement with VASP.", "The gap in r²SCAN+rVV10 is usually too narrow, but the 4f levels that are left out, above all Pr's and Tb's, can really lie inside a wide gap, and make the real one narrower still."], "structure": {"cell": {"a": 4.208, "b": 14.246, "c": 14.441}, "sites": [["Cs", "4c", 0, 0.1044, 0.25], ["Li", "4c", 0, 0.8281, 0.25], ["Pr", "8f", 0, 0.366, 0.059], ["S", "4a", 0, 0, 0], ["S", "4c", 0, 0.4119, 0.25], ["S", "8f", 0, 0.2583, 0.6069]], "relaxed_in": "r²SCAN+rVV10", "starting_structure": "a calculated one from the Alexandria database"}, "values": {"electron_mass_mₑ": 0.59, "electron_masses_by_direction_mₑ": {"along a": 0.3, "along b": 0.85, "along c": 1.7}, "electron_density_of_states_mass_mₑ": 0.73, "effective_density_of_conduction_states_at_300_K_per_cm3": 1.6e+19, "conduction_bottom_at": "zone-boundary point k = (0, 1, 0)", "distance_to_the_next_conduction_band_eV": 0.01, "hole_mass_mₑ": 1.7, "hole_masses_by_direction_mₑ": {"along c": 0.91, "along a": 2.4, "along b": 5.1}, "hole_density_of_states_mass_mₑ": 3.4, "effective_density_of_valence_states_at_300_K_per_cm3": 1.6e+20, "valence_top_at": "near k = (0, 1, 0.33)", "distance_to_the_next_valence_band_eV": 0.0}, "ground_state": {"method": "r²SCAN+rVV10", "program": "our DFT code", "energy_above_hull_meV_per_atom": 0, "magnetic_order_without_4f_moments": "none"}, "run_times": {"this_property": ["Our DFT code, r²SCAN+rVV10 single point with band energies, 6 runs (16 atoms, 24 k-points): from 9 s (bands at 40 k-points) to 30 s (bands at 243 k-points) on 16 vCPUs (Intel Xeon), summing to 1.9 min.", "BoltzTraP2, band interpolation and Boltzmann transport (16 atoms, 8 bands, 648 irreducible k-points): 33 s on 4 vCPUs (AMD EPYC).", "Together these used 33 vCPU-minutes."]}}